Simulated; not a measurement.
{"formula": "Cr2O3", "space_group": "R-3c", "property": "the elastic constants, and the bulk, shear and Young's moduli", "method": {"name": "small strains, starting from the crystal as relaxed in r²SCAN+U (U = 1 eV on Cr)", "program": "our DFT code", "run_in": "r²SCAN+U", "as_run": ["Our DFT code strained the relaxed crystal, in r²SCAN+U."], "in_general": "The cell is strained slightly along each independent direction, its atoms are relaxed, and the elastic constants are read from the stresses, in the ground state's own method and magnetic order. The moduli are Hill's means for a dense polycrystal at 0 K. They say how a perfect crystal gives at first, and nothing of when it yields or breaks. Our DFT code, VASP or ABINIT gives the forces and stresses, and our own scripts fit the constants to them. Outside our DFT code they also relax the atoms, and they correct VASP's stress for its cutoff."}, "notes": ["Our DFT code strained the relaxed crystal, in r²SCAN+U."], "structure": {"cell": {"a": 4.966, "c": 13.635}, "sites": [["Cr", "12c", 0, 0, 0.1525], ["O", "18e", 0.3057, 0, 0.25]], "relaxed_in": "r²SCAN+U (U = 1 eV on Cr)", "starting_structure": "a measured one from the Crystallography Open Database"}, "values": {"bulk_modulus_in_GPa": 233, "shear_modulus_in_GPa": 120, "Young's_modulus_in_GPa": 308}, "notes_on_the_results": {"notes": ["Elastic constants in GPa (atoms relaxed under strains of about 1%, x along a and y in the plane of a and b): C₁₁ = 371, C₁₂ = 153, C₁₃ = 173, C₃₃ = 355, C₄₄ = 156, C₁₄ = −20.5.", "A polycrystal, by Hill's mean: bulk modulus 233 GPa, shear modulus 120 GPa, Young's modulus 308 GPa, Poisson's ratio 0.28."]}, "run_times": {"this_calculation": ["Our DFT code, r²SCAN+U relaxation in a fixed cell for the elastic constants, 5 runs (10 atoms, 6×6×6 k-mesh, spin-polarised): from 36 s (1 step) to 2.6 min (4 steps) on 16 vCPUs (Intel Xeon), summing to 9.2 min."]}}